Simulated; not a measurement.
{"formula": "ZnNiSnO(PO4)2", "space_group": "Pnma", "property": "electric field gradients and quadrupole couplings", "method": {"name": "r²SCAN+U (U = 2.4 eV on Ni)", "program": "our DFT code", "known_error": "In our tests on 74 crystals, none a known magnet or with a U, 83 quadrupole couplings lay typically 10% from the measured ones, but small ones can be far off, and in four salts with nearly degenerate d orbitals Fe's Mössbauer splittings were mostly 1.6 to 3 times too large."}, "notes": ["The gradients are for atoms at rest. Vzz is the tensor's principal value of largest size. A coupling is the size of eQVzz/h, for the isotope's tabulated quadrupole moment Q (Stone, IAEA, INDC(NDS)-0833, 2021). A site's number counts its element's sites in the structure's order.", "Spin–orbit coupling is left out, which can move the gradients at and beside Sn. In our tests it moved some heavy elements' by next to nothing, and Bi's in Bi₂Se₃ by over half.", "The gradient at Ni is less sure than the known error says. In our repeats of gradients over 0.3 × 10²¹ V/m² that passed our other checks, our DFT code's and VASP's sizes differed by over a quarter at 17 of 48 sites of Ni and 12 of 44 of Ir, against 4% of all others.", "The gradients are those of the magnetic state, whose order, uneven filling of the orbitals or slight distortion can give a site a gradient or an asymmetry that the structure's symmetry forbids. Where it makes a site's atoms differ, the largest is given. An NQR line leaves out the hyperfine field of that order, which would split it.", "The remaining notes are on the crystal's structure and ground state.", "In our tests on oxides of divalent Mn or Ni, the gap in r²SCAN with a U was mostly too narrow, by up to 1.8 eV.", "r²SCAN+U can choose the wrong magnetic order, or give one to a crystal that really has none."], "caution": "Some of these results are doubtful; see the notes after them.", "values": {"sites": {"Zn": {"Vzz_1e21_V_per_m2": -2.42, "asymmetry": 0.07, "Vzz_axis": "along b", "isotope": "67Zn", "quadrupole_coupling_size_MHz": 7.14, "highest_NQR_line_MHz": 2.14}, "Ni": {"Vzz_1e21_V_per_m2": -4.5, "asymmetry": 0.6, "isotope": "61Ni", "quadrupole_coupling_size_MHz": 17.6, "highest_NQR_line_MHz": 9.33}, "Sn": {"Vzz_1e21_V_per_m2": 11.3, "asymmetry": 0.33}, "P1": {"Vzz_1e21_V_per_m2": 1.6, "asymmetry": 0.63}, "P2": {"Vzz_1e21_V_per_m2": -0.97, "asymmetry": 0.44}, "O1": {"Vzz_1e21_V_per_m2": 12.7, "asymmetry": 0.05, "isotope": "17O", "quadrupole_coupling_size_MHz": 7.83, "highest_NQR_line_MHz": 2.35}, "O2": {"Vzz_1e21_V_per_m2": 5.2, "asymmetry": 0.18, "isotope": "17O", "quadrupole_coupling_size_MHz": 3.22, "highest_NQR_line_MHz": 0.959}, "O3": {"Vzz_1e21_V_per_m2": 9.32, "asymmetry": 0.95, "isotope": "17O", "quadrupole_coupling_size_MHz": 5.77, "highest_NQR_line_MHz": 1.54}, "O4": {"Vzz_1e21_V_per_m2": 10.7, "asymmetry": 0.59, "isotope": "17O", "quadrupole_coupling_size_MHz": 6.65, "highest_NQR_line_MHz": 1.88}, "O5": {"Vzz_1e21_V_per_m2": 8.71, "asymmetry": 0.84, "isotope": "17O", "quadrupole_coupling_size_MHz": 5.39, "highest_NQR_line_MHz": 1.46}, "O6": {"Vzz_1e21_V_per_m2": 9.87, "asymmetry": 0.7, "isotope": "17O", "quadrupole_coupling_size_MHz": 6.11, "highest_NQR_line_MHz": 1.7}, "O7": {"Vzz_1e21_V_per_m2": 9.76, "asymmetry": 0.65, "isotope": "17O", "quadrupole_coupling_size_MHz": 6.04, "highest_NQR_line_MHz": 1.69}}}, "structure": {"cell": {"a": 14.498, "b": 6.316, "c": 7.518}, "sites": [["Zn", "4c", 0.1787, 0.25, 0.0331], ["Ni", "4a", 0, 0, 0], ["Sn", "4c", 0.1184, 0.25, 0.6376], ["P", "4c", 0.3083, 0.25, 0.6263], ["P", "4c", 0.4295, 0.25, 0.1457], ["O", "4c", 0.0006, 0.25, 0.5034], ["O", "4c", 0.0632, 0.25, 0.8789], ["O", "4c", 0.2342, 0.25, 0.4767], ["O", "4c", 0.2482, 0.25, 0.7987], ["O", "4c", 0.4766, 0.25, 0.3272], ["O", "8d", 0.1335, 0.5452, 0.1151], ["O", "8d", 0.1363, 0.5628, 0.6244]], "relaxed_in": "r²SCAN+U (U = 2.4 eV on Ni)", "starting_structure": "a calculated one from the Materials Project"}, "ground_state": {"method": "r²SCAN+U", "program": "our DFT code", "energy_above_hull_meV_per_atom": 68, "magnetic_order": "ferromagnetic", "kind_of_order_is_decided_in_this_method": false}, "notes_on_the_results": {"notes": ["Where the asymmetry is near 1, Vzz's sign and axis say little.", "The remaining notes are on the crystal's structure and ground state.", "The magnetic order is undecided, since the lowest states are too close to rank with confidence."]}, "run_times": {"this_property": ["Our DFT code, r²SCAN+U single point with electric field gradients (56 atoms, 60 k-points, spin-polarised): 2.3 min on 16 vCPUs (Intel Xeon)."]}}